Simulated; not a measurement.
{"formula": "Ca3La4O9", "space_group": "R3", "property": "Pockels effect", "method": {"name": "r²SCAN perturbation theory for χ⁽²⁾, the Raman tensors, the Born charges and the vibrations at Γ, in a clamped cell at 0 K and at low optical frequency", "program": "The DFT code, with our own scripts for combining those by Veithen, Gonze and Ghosez's formula", "known_error": "In our tests of χ⁽²⁾, from which the electrons' part follows, on 17 crystals with gaps over 1.5 eV in r²SCAN, a main entry was typically 15% from the one measured with infrared light and at worst 3 times it, in NaNO₂, and small entries were far rougher."}, "notes": ["The electrons' response keeps r²SCAN's own gap, which is about 3.8 eV on its k-mesh, though a mesh can miss the band edges. The electrons' part of r doesn't rest on the vibrations, and is given for its own best directions.", "The remaining notes are on the crystal's structure and ground state.", "The gap in r²SCAN is typically 20 to 30% too narrow, by our tests."], "caution": "The crystal's structure or ground state is in some doubt; see the notes after the results.", "values": {"largest_r_pm_per_V": null, "largest_n3r_pm_per_V": null, "largest_n3r_over_the_permittivity_along_the_field_pm_per_V": null, "largest_electrons_part_pm_per_V": 0.98, "refractive_indices_for_light_polarised": {"across c": 1.963, "along c": 1.938}}, "structure": {"cell": {"a": 6.029, "c": 26.612}, "sites": [["Ca", "3a", 0, 0, 0], ["Ca", "3a", 0, 0, 0.1808], ["Ca", "3a", 0, 0, 0.5635], ["La", "3a", 0, 0, 0.3064], ["La", "3a", 0, 0, 0.4365], ["La", "3a", 0, 0, 0.7376], ["La", "3a", 0, 0, 0.8722], ["O", "9b", 0.0229, 0.6668, 0.036], ["O", "9b", 0.0269, 0.3381, 0.9225], ["O", "9b", 0.0233, 0.6948, 0.4857]], "relaxed_in": "r²SCAN", "starting_structure": "a guess, made by putting other elements into a known structure and scaling its cell"}, "ground_state": {"method": "r²SCAN", "program": "dft", "energy_above_hull_meV_per_atom": 186, "magnetic_order": "none"}, "notes_on_the_results": {"notes": ["No r is given. A vibration at Γ is imaginary, at 83i cm⁻¹, so in r²SCAN the crystal would distort, unless zero-point motion or heat holds it. The ions' response is given only at a minimum. That vibration's kinetic energy is 81% O and 13% Ca.", "The remaining notes are on the crystal's structure and ground state.", "The crystal's relaxation moved far from the starting structure."]}, "run_times": {"this_property": ["r²SCAN DFPT Raman tensors and χ⁽²⁾ with their ground state (16 atoms, 3×3×3 k-mesh, 4×4×4 k-mesh for the density and further k-points of its own for the field's response): 63 s on 16 vCPUs (AMD EPYC).", "r²SCAN DFPT Γ-point phonons, permittivity and Born charges with their ground state (16 atoms, 32 k-points, further k-points of its own for the field's response): 35 s on 16 vCPUs (AMD EPYC).", "Together these used 26 vCPU-minutes."]}}